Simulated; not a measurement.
{"formula": "Ge2TeSe", "space_group": "R3m", "property": "spin–orbit splittings at the band edges", "method": {"name": "r²SCAN with spin–orbit coupling", "program": "dft", "known_error": "In our tests on 11 semiconductors with no atom heavier than tellurium, r²SCAN's split-off energies were typically 5% under the measured ones (in Carrier and Wei, arXiv:cond-mat/0403409), while its gaps are usually too narrow, and its spin splittings have had only one test against measurement (Sakano et al., arXiv:1205.3005)."}, "notes": ["The bands, and so the gap, were made self-consistent with spin–orbit coupling, with no atom moved.", "Coordinates of k are in the reciprocal axes of the conventional cell.", "The remaining notes are on the crystal's structure and ground state.", "With spin–orbit coupling a gap in r²SCAN+rVV10 is usually too narrow, so it needn't be nearer the real one than the gap without."], "caution": "The crystal's structure or ground state is in some doubt; see the notes after the results.", "values": {"r²SCAN_gap_without_the_coupling_eV": 0.29, "r²SCAN_gap_with_the_coupling_eV": 0.16, "valence_top_at": "near k = (0.04, 0.04, 0.01)", "conduction_bottom_at": "near k = (0.4, 0, 0.93)", "valence_spin_splitting_meV": 230, "conduction_spin_splitting_meV": 23}, "structure": {"cell": {"a": 3.941, "c": 23.933}, "sites": [["Ge", "3a", 0, 0, 0], ["Ge", "3a", 0, 0, 0.17], ["Te", "3a", 0, 0, 0.5681], ["Se", "3a", 0, 0, 0.3864]], "relaxed_in": "r²SCAN+rVV10", "starting_structure": "a calculated one from the Alexandria database"}, "ground_state": {"method": "r²SCAN+rVV10", "program": "dft", "energy_above_hull_meV_per_atom": 85, "magnetic_order": "none"}, "notes_on_the_results": {"notes": ["Without the coupling, neither edge is a threefold level that lies clear of the other bands, so no split-off energy is given.", "Spins at the valence edge: the band's two branches lie 231 meV apart. The edge lies 0.137 Å⁻¹ from Γ, where time reversal makes them meet, and 279 meV higher than the band there. That is more than the splitting, so the edge has been moved by something else, and no linear coefficient describes it. Close to Γ the band's branches part by 2αk, with α of 1.28 eV Å across [0 0 1] and next to nothing along it, which doesn't count as the edge's.", "Spins at the conduction edge: the band's two branches lie 23 meV apart. The edge is a valley away from the k-points at which time reversal makes them meet, so it has no linear coefficient. Of such points the band comes nearest to the edge at the zone-boundary point k = (0.5, 0, 0.5), 329 meV higher, near which its branches part by 2αk, with α of 0.25 eV Å roughly across [2 1 0] and next to nothing along it.", "The remaining notes are on the crystal's structure and ground state.", "Another structure of this formula, one from the Materials Project in space group R-3m, whose strongest bonds, judged by their lengths, form a three-dimensional network, lies 11 meV per atom below the crystal.", "In r²SCAN+rVV10, a gap as narrow as this crystal's is often half the real one, or less."]}, "run_times": {"this_property": ["r²SCAN single point, 2 runs (4 atoms): 5 s (100 k-points) and 7 s (432 k-points) on 4 vCPUs (AMD EPYC).", "r²SCAN single point with band energies, 5 runs (4 atoms, 256 k-points): from 6 s (bands at 23 k-points) to 10 s (bands at 152 k-points) on 4 vCPUs (AMD EPYC), summing to 36 s.", "r²SCAN+SOC single point with band energies (4 atoms, 196 k-points, with a search for the band edges over many further k-points): 8 s on 16 vCPUs (AMD EPYC).", "Together these used 5.3 vCPU-minutes."]}}